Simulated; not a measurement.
{"formula": "BH3Se", "space_group": "Pmc2_1", "property": "band gap", "method": {"name": "HSE06, without phonons or spin–orbit coupling, but for the values that name the coupling", "program": "dft", "known_error": "In our tests on crystals other than halides to which it gave 4 to 6 eV, HSE06 missed 14 measured band gaps by 0.4 eV on average, nearly always too narrow, and 28 edges of absorption by as much, either way."}, "notes": ["HSE06's band edges were sought on its k-mesh, at points where the ground state's bands lie at or near their edges, and where its own levels pointed to a narrower gap. So a place that symmetry doesn't fix is usually taken from those bands, and is only rough.", "Coordinates of k are in the reciprocal axes of the conventional cell."], "structure": {"cell": {"a": 3.262, "b": 6.983, "c": 5.451}, "sites": [["B", "2a", 0, 0.2073, 0], ["H", "2a", 0, 0.0363, 0.0068], ["H", "2a", 0, 0.2926, 0.1905], ["H", "2b", 0.5, 0.4895, 0.8397], ["Se", "2b", 0.5, 0.2829, 0.7834]], "relaxed_in": "r²SCAN+rVV10", "starting_structure": "a calculated one from the Open Quantum Materials Database"}, "values": {"band_gap_eV": 5.51, "gap_type": "direct", "valence_top_at": "near k = (0, 0.01, 0.46)", "conduction_bottom_at": "near k = (0, 0.01, 0.46)", "least_direct_gap_eV": 5.51, "band_gap_with_spin_orbit_eV": 5.47}, "ground_state": {"method": "r²SCAN+rVV10", "program": "dft", "energy_above_hull_meV_per_atom": 9, "band_gap_eV": 4.72, "magnetic_order": "none"}, "notes_on_the_results": {"notes": ["The valence bands are as high at a point near k = (0.03, 0.19, 0.44), to within 0.01 eV.", "The gap with spin–orbit coupling is HSE06's, less the 0.04 eV that the coupling takes from the gap in r²SCAN on this structure.", "The remaining notes are on the crystal's structure and ground state.", "The crystal's relaxation began in space group P2_1 with 10 atoms in the primitive cell, and ended within 0.03 Å of the higher symmetry of space group Pmc2_1.", "The crystal lies 9 meV per atom above another structure of this formula, one from Alexandria in space group Pmc2_1 too but with its atoms arranged differently."]}, "run_times": {"this_property": ["HSE06 single point with band energies (10 atoms, 54 k-points, bands at 8 k-points): 13 s on 16 vCPUs (Intel Xeon).", "r²SCAN single point, 2 runs (10 atoms): 6 s (72 k-points) and 10 s (288 k-points) on 4 vCPUs (Intel Xeon).", "r²SCAN single point with band energies, 6 runs (10 atoms, 72 k-points): from 6 s (bands at 15 k-points) to 13 s (bands at 152 k-points) on 4 vCPUs (Intel Xeon), summing to 50 s.", "r²SCAN+SOC single point with band energies (10 atoms, 72 k-points, with a search for the band edges over many further k-points): 11 s on 16 vCPUs (Intel Xeon).", "Together these used 11 vCPU-minutes.", "Of these, the runs added for a study of the band edges with spin–orbit coupling (methods run: r²SCAN, r²SCAN+SOC) used 7.3 vCPU-minutes.", "A calculation may also rest on runs that weren't added for it."]}}